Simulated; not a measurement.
{"formula": "Tl3LaY2Se6", "space_group": "C2/m", "property": "Bader charges", "method": {"name": "r²SCAN+rVV10, with Bader's analysis of the density", "program": "our DFT code", "known_error": "In our tests on over 100 crystals, our DFT code's and VASP's mean charges of an element differed by 0.01 e in the median, and by about 0.3 e at most, in perchlorates, where our DFT code's match a calculation with all the electrons."}, "notes": ["A Bader charge is not an oxidation state: in a salt it's usually smaller, and in an alloy it also counts how the atoms share the space.", "Our own script averages the atoms' charges, and gives any maximum of the density on a bond between two like atoms of a non-metal or metalloid to those atoms.", "The values leave out spin–orbit coupling.", "The remaining notes are on the crystal's structure and ground state.", "The gap in r²SCAN+rVV10 is typically 20 to 30% too narrow, by our tests."], "structure": {"cell": {"a": 7.318, "b": 12.665, "c": 8.041, "beta": 107.63}, "sites": [["Tl", "2a", 0, 0, 0], ["Tl", "4g", 0, 0.336, 0], ["La", "2d", 0, 0.5, 0.5], ["Y", "4h", 0, 0.1668, 0.5], ["Se", "4i", 0.2232, 0, 0.7068], ["Se", "8j", 0.243, 0.3271, 0.7102]], "relaxed_in": "r²SCAN+rVV10", "starting_structure": "a calculated one from the Alexandria database"}, "values": {"mean_charges_e": {"Tl": 0.57, "La": 1.83, "Y": 1.95, "Se": -1.24}, "mean_basin_volumes_Å3": {"Tl": 31.1, "La": 21.9, "Y": 15.4, "Se": 34.9}}, "ground_state": {"method": "r²SCAN+rVV10", "program": "our DFT code", "energy_above_hull_meV_per_atom": 5, "magnetic_order": "none"}, "run_times": {"this_property": ["Our DFT code, r²SCAN+rVV10 single point with Bader charges (12 atoms, 5×5×5 k-mesh): 22 s on 16 vCPUs (Intel Xeon)."]}}